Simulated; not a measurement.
{"material": "amorphous Si₇₈La₂₂ oxynitride with 64% N", "family": "silicate glasses and oxynitrides", "design": {"base": "Si", "second": "La", "second_percent": 22, "third": null, "third_percent": 0, "fourth": null, "fourth_percent": 0, "nitrogen": 64}, "nominal_atomic_percent": {"La": 9.05, "N": 37.68, "O": 21.2, "Si": 32.07}, "method": "One cell of this glass, which learned potentials quenched from the melt and DFT then relaxed. One cell's values scatter about the glass's. Springs kept the hot anions from pairing. So fast a quench leaves more disorder than a real glass has, and the composition may really crystallise or unmix. VASP then calculated the cells in r²SCAN+rVV10 at one k-point, without spin. A cell counts as relaxed if no force is over 0.15 eV/Å. A learned potential proposes how the ions follow a strain or a field, and directions in which it slides are pinned. That can leave one cell's modulus a fifth too high. The moduli are Voigt's averages, an upper bound. Neighbours are counted within 1.32 times the cation's usual distance to its three nearest anions, and their means are over the cations. The mean bond length averages each kind of bond's median. The formation energy is from the elements' crystals and molecules, whose runs had their own cutoff and k-meshes, with no correction. The electrons' responses are plain r²SCAN's. The spectrum is of independent electrons on a finer mesh, with the empty bands raised by HSE06's shift. Tauc's line is fitted where α is 30,000 to 200,000 per cm, and no gap is given where it ends well below the cells' lowest transitions. The index is at 633 nm, from ε∞ in a finite field, with that spectrum's dispersion.", "check_against_measurements": {"summary": "Against measurements on dense films and bulk glasses of oxides and oxynitrides, this method's mean error, and its root-mean-square error in a change, were: density 1% low and 5% (45 cases); Young's modulus 18% low and 21% (29 cases); index 1% high and 3% (34 cases); dielectric constant κ 3% low and 37% (76 cases); Tauc gap 13% low and 23% (31 cases, and 1 with no value). Over amorphous materials of all sorts, they were 1% high and 2% for 50 bond lengths, and 1% high and 13% for 53 coordination numbers. No formation energy or thermal conductivity was compared.", "properties": {"density": {"bar": "met", "least_change_taken_as_resolved": "12%"}, "Young's modulus": {"bar": "missed, with an error in a change of 21% (23% among films), against a bar of 11% and 64% for predicting no change", "least_change_taken_as_resolved": "26%"}, "refractive index": {"bar": "missed, with an error in a change of 4.1% among films, against a bar of 3.5% and 19% for predicting no change", "least_change_taken_as_resolved": "7%"}, "dielectric constant κ": {"bar": "missed, with an error in a change of 37% (45% among films), against a bar of 15% and 90% for predicting no change", "least_change_taken_as_resolved": "45%"}, "Tauc gap": {"bar": "missed, with an error in a change of 23%, against a bar of 9% and 39% for predicting no change", "least_change_taken_as_resolved": "26%"}, "mean bond length": {"bar": "missed, with an error in a change of 2.7% among films, against a bar of 2% and 22% for predicting no change", "least_change_taken_as_resolved": "4%"}, "mean coordination number": {"bar": "missed, with an error in a change of 13% (15% among films), against a bar of 10% and 69% for predicting no change", "least_change_taken_as_resolved": "17%"}}}, "atoms_in_the_cell": {"La": 9, "N": 39, "O": 21, "Si": 33}, "density_g_per_cm3": 3.745, "youngs_modulus_gpa": 130.644, "mean_coordination": 4.643, "mean_bond_length_angstrom": 2.004, "formation_energy_ev_per_atom": -1.895, "static_dielectric_constant": 10.779, "refractive_index": 1.958, "tauc_gap_ev": 4.64, "bulk_modulus_gpa": 105.36, "shear_modulus_gpa": 50.507, "electronic_dielectric_constant": 3.726, "hse06_gap_between_levels_at_gamma_ev": 4.373, "failures": [], "structure_from_the_learned_potential": {"cubic_cell_side_angstrom": 11.074, "positions_angstrom": {"La": [[10.371, 5.359, 10.844], [10.807, 5.317, 6.809], [10.427, 0.624, 5.914], [6.875, 2.697, 1.205], [7.064, 9.117, 10.64], [4.947, 3.716, 8.25], [6.206, 0.307, 5.437], [3.68, 0.467, 1.456], [2.504, 8.416, 10.093]], "N": [[0.809, 10.064, 9.913], [4.071, 7.397, 6.484], [0.256, 8.814, 3.286], [2.426, 9.097, 5.145], [4.664, 7.707, 3.632], [3.875, 3.684, 4.578], [3.378, 7.272, 1.076], [8.376, 6.129, 9.643], [6.88, 3.665, 9.873], [2.87, 4.773, 6.925], [1.664, 7.615, 7.575], [7.749, 1.851, 7.714], [3.286, 3.406, 9.902], [8.535, 2.28, 5.064], [2.826, 9.6, 2.457], [0.784, 4.576, 9.001], [5.233, 9.331, 1.31], [9.499, 10.378, 0.48], [3.511, 6.063, 9.045], [0.963, 6.168, 2.356], [8.765, 1.61, 2.341], [6.113, 6.313, 8.02], [9.655, 3.19, 9.704], [1.996, 2.052, 5.658], [1.063, 1.726, 9.199], [10.948, 9.277, 6.055], [8.723, 7.192, 7.1], [7.845, 9.686, 2.51], [0.279, 8.052, 0.439], [8.854, 8.46, 4.672], [7.245, 6.813, 2.953], [1.074, 4.386, 4.793], [1.664, 10.752, 7.354], [9.49, 7.097, 2.282], [5.922, 5.856, 5.315], [8.158, 4.372, 7.436], [10.025, 0.266, 8.212], [6.904, 0.302, 0.896], [8.067, 4.908, 0.965]], "O": [[10.87, 2.25, 3.86], [1.224, 0.188, 3.945], [5.835, 6.028, 10.681], [7.345, 10.574, 9.063], [2.54, 6.521, 4.455], [3.303, 0.649, 10.338], [5.57, 0.069, 3.341], [2.329, 2.304, 2.849], [4.129, 0.255, 5.99], [3.18, 4.703, 2.105], [9.032, 4.33, 3.296], [10.994, 6.719, 4.831], [6.52, 8.428, 6.132], [10.717, 2.968, 7.164], [4.983, 8.309, 9.583], [8.196, 10.265, 6.629], [4.711, 2.538, 2.104], [3.452, 1.734, 7.931], [6.187, 3.186, 5.816], [5.772, 4.731, 3.236], [1.823, 5.473, 0.002]], "Si": [[2.443, 5.974, 1.443], [5.814, 6.415, 3.674], [5.434, 4.295, 4.826], [2.353, 4.782, 9.665], [1.707, 9.69, 3.677], [0.003, 3.014, 8.762], [4.032, 8.421, 2.106], [10.549, 8.339, 4.76], [2.802, 0.843, 6.68], [8.208, 3.199, 8.868], [9.277, 2.655, 3.573], [1.447, 9.081, 6.636], [8.383, 0.187, 8.086], [8.53, 0.094, 1.583], [7.838, 3.015, 6.377], [1.125, 5.858, 4.043], [0.041, 7.617, 2.05], [10.809, 9.574, 11.054], [7.886, 6.075, 8.016], [5.093, 6.728, 9.401], [3.611, 3.394, 2.899], [2.442, 3.815, 5.599], [8.317, 8.154, 3.091], [1.349, 1.83, 4.057], [3.462, 7.766, 4.917], [8.462, 5.66, 2.409], [8.197, 8.533, 6.254], [7.285, 5.219, 10.58], [5.701, 7.035, 6.518], [2.734, 1.868, 9.468], [2.921, 6.448, 7.383], [6.3, 10.331, 2.137], [0.542, 0.136, 8.739]]}}, "structure_relaxed_by_dft": {"cubic_cell_side_angstrom": 11.07, "positions_angstrom": {"La": [[10.382, 5.346, 10.855], [10.806, 5.312, 6.82], [10.438, 0.688, 5.952], [6.861, 2.716, 1.199], [7.023, 9.093, 10.65], [4.962, 3.741, 8.229], [6.167, 0.147, 5.475], [3.672, 0.481, 1.439], [2.518, 8.426, 10.085]], "N": [[0.833, 10.074, 9.96], [4.071, 7.398, 6.475], [0.247, 8.818, 3.271], [2.405, 9.09, 5.133], [4.641, 7.698, 3.624], [3.872, 3.688, 4.576], [3.375, 7.27, 1.063], [8.395, 6.13, 9.624], [6.883, 3.682, 9.862], [2.879, 4.779, 6.922], [1.665, 7.622, 7.586], [7.772, 1.84, 7.718], [3.317, 3.401, 9.909], [8.55, 2.259, 5.065], [2.806, 9.605, 2.436], [0.806, 4.574, 9.008], [5.205, 9.345, 1.304], [9.498, 10.396, 0.46], [3.518, 6.057, 9.045], [0.959, 6.162, 2.355], [8.76, 1.614, 2.323], [6.114, 6.322, 8.015], [9.669, 3.205, 9.697], [1.99, 2.047, 5.653], [1.086, 1.725, 9.221], [10.932, 9.278, 6.055], [8.73, 7.178, 7.081], [7.831, 9.672, 2.475], [0.245, 8.027, 0.424], [8.844, 8.474, 4.658], [7.221, 6.82, 2.934], [1.058, 4.381, 4.797], [1.659, 10.753, 7.37], [9.48, 7.087, 2.301], [5.927, 5.855, 5.306], [8.153, 4.361, 7.428], [10.03, 0.254, 8.255], [6.885, 0.314, 0.901], [8.062, 4.918, 0.96]], "O": [[10.863, 2.251, 3.825], [1.209, 0.191, 3.949], [5.861, 6.068, 10.676], [7.337, 10.531, 9.047], [2.523, 6.513, 4.464], [3.355, 0.624, 10.303], [5.566, 0.058, 3.356], [2.317, 2.315, 2.84], [4.096, 0.215, 6.0], [3.189, 4.713, 2.117], [9.008, 4.318, 3.287], [10.978, 6.724, 4.835], [6.534, 8.436, 6.125], [10.744, 2.957, 7.172], [4.961, 8.321, 9.561], [8.226, 10.259, 6.638], [4.702, 2.53, 2.095], [3.457, 1.754, 7.91], [6.185, 3.182, 5.818], [5.786, 4.713, 3.227], [1.83, 5.454, 0.014]], "Si": [[2.439, 5.975, 1.45], [5.799, 6.41, 3.662], [5.435, 4.291, 4.827], [2.375, 4.775, 9.675], [1.695, 9.692, 3.667], [0.029, 3.014, 8.78], [4.013, 8.426, 2.1], [10.539, 8.349, 4.75], [2.784, 0.847, 6.68], [8.22, 3.202, 8.864], [9.262, 2.642, 3.565], [1.435, 9.086, 6.634], [8.389, 0.178, 8.102], [8.518, 0.099, 1.566], [7.829, 2.988, 6.373], [1.109, 5.855, 4.045], [0.027, 7.608, 2.047], [10.795, 9.564, 11.058], [7.892, 6.067, 8.002], [5.09, 6.733, 9.39], [3.61, 3.394, 2.902], [2.434, 3.818, 5.601], [8.303, 8.154, 3.082], [1.343, 1.832, 4.056], [3.446, 7.764, 4.913], [8.441, 5.66, 2.41], [8.225, 8.537, 6.249], [7.298, 5.231, 10.565], [5.702, 7.041, 6.508], [2.767, 1.866, 9.458], [2.919, 6.452, 7.383], [6.285, 10.33, 2.133], [0.55, 0.138, 8.77]]}}, "run_times": ["melt and quench on the learned potential PET-MAD-S 1.6 (with VASP's single points, to correct its pressure), 6 runs (97 to 102 atoms): 4,381 to 5,359 s each on 4 vCPUs (AMD EPYC, Intel Xeon).", "r²SCAN+rVV10 relaxation in VASP, 6 runs (97 to 102 atoms): 341 to 1,102 s each on 16 vCPUs (AMD EPYC, Intel Xeon).", "r²SCAN response to a field in VASP, 4 runs (97 to 102 atoms): 1,510 to 3,032 s each on 16 vCPUs (AMD EPYC, Intel Xeon).", "r²SCAN+rVV10 force constants in VASP, 4 runs (97 to 102 atoms): 523 to 831 s each on 16 vCPUs (AMD EPYC, Intel Xeon).", "r²SCAN+rVV10 elastic constants in VASP, 6 runs (97 to 102 atoms): 756 to 1,395 s each on 16 vCPUs (AMD EPYC, Intel Xeon).", "HSE06 levels in VASP, 4 runs (97 to 102 atoms): 210 to 361 s each on 16 vCPUs (AMD EPYC, Intel Xeon).", "r²SCAN optical spectrum in VASP, 4 runs (97 to 102 atoms): 450 to 1,185 s each on 16 vCPUs (AMD EPYC, Intel Xeon)."]}